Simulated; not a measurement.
{"material": "amorphous La₅₀Ni₄₄P₆", "nominal_atomic_percent": {"La": 50.0, "Ni": 44.0, "P": 6.0}, "how_its_cells_were_made": "The learned potential PET-MAD-S 1.6 cooled 6 melts of about 100 atoms (starting temperature 1900 to 2200 K) at 21 to 24 K/ps, with its pressure corrected to DFT's, to 45% of their starting temperature, and then to 300 K in a few ps. VASP, in r²SCAN at one k-point, without spin, then relaxed each glass's atoms and volume at 0 K. So fast a quench leaves more disorder than a real glass has, and the composition may really crystallise or unmix.", "cell": "Number 4 of 6. One cell's values scatter about the glass's.", "atoms_in_the_cell": {"La": 50, "Ni": 44, "P": 6}, "structure": {"method": "A learned potential's quench, relaxed in r²SCAN by VASP.", "cubic_cell_side_angstrom": 13.284, "positions_angstrom": {"La": [[7.2, 0.14, 4.59], [2.03, 3.79, 1.08], [10.96, 10.74, 2.77], [12.13, 4.64, 2.75], [5.9, 5.05, 11.61], [1.79, 3.96, 5.02], [7.91, 5.13, 1.69], [12.22, 6.59, 6.03], [9.57, 10.03, 10.59], [10.17, 0.62, 9.21], [6.76, 0.14, 0.97], [8.98, 8.4, 0.41], [10.18, 4.35, 8.36], [12.39, 2.28, 6.13], [0.75, 12.87, 3.91], [6.98, 0.79, 8.0], [12.36, 7.04, 11.25], [12.75, 1.55, 0.28], [2.85, 6.53, 12.68], [4.36, 3.68, 8.29], [9.61, 7.35, 3.88], [4.05, 6.87, 7.06], [6.54, 8.88, 5.43], [7.55, 6.65, 8.94], [9.98, 12.67, 13.07], [2.84, 13.17, 0.94], [0.95, 5.5, 8.46], [10.53, 12.21, 6.09], [2.75, 9.4, 1.04], [3.73, 0.88, 5.9], [5.61, 10.53, 2.53], [0.09, 11.2, 12.15], [12.82, 7.94, 1.35], [6.16, 10.3, 8.85], [0.66, 12.91, 8.45], [2.93, 10.54, 6.83], [0.97, 9.16, 4.24], [4.99, 12.73, 11.06], [10.19, 1.5, 3.08], [13.0, 9.47, 8.18], [10.29, 4.55, 12.31], [2.45, 9.11, 10.29], [13.2, 2.63, 10.26], [7.72, 2.05, 11.32], [9.74, 8.89, 7.21], [3.11, 2.37, 11.25], [4.16, 6.62, 3.18], [5.84, 8.96, 12.28], [4.98, 2.76, 2.85], [7.52, 4.06, 5.68]], "Ni": [[11.2, 7.11, 8.87], [1.69, 7.72, 6.72], [12.14, 13.12, 10.84], [12.46, 12.55, 1.38], [10.73, 6.31, 1.11], [8.69, 11.99, 3.14], [13.21, 11.16, 5.98], [0.83, 10.94, 1.89], [10.32, 4.07, 5.45], [7.8, 12.62, 10.19], [3.26, 1.0, 8.74], [4.7, 11.48, 5.11], [7.49, 11.15, 12.0], [8.66, 11.48, 7.91], [8.15, 9.65, 3.14], [0.03, 2.29, 3.18], [3.0, 11.1, 3.43], [11.26, 11.47, 9.07], [1.24, 4.75, 11.35], [4.86, 2.17, 13.07], [9.53, 7.04, 10.62], [11.62, 9.35, 5.26], [5.78, 7.11, 0.77], [9.18, 2.16, 0.51], [8.46, 10.73, 5.32], [1.32, 6.25, 2.26], [3.04, 11.23, 12.06], [7.89, 6.58, 12.24], [10.62, 1.84, 11.76], [2.35, 1.71, 3.17], [6.91, 3.04, 0.47], [3.21, 5.62, 10.09], [2.83, 11.86, 9.58], [4.59, 12.42, 7.9], [6.56, 11.62, 6.59], [4.87, 4.55, 0.74], [9.24, 6.17, 6.37], [13.13, 5.37, 0.01], [3.81, 9.03, 4.68], [8.08, 10.99, 1.01], [7.76, 2.4, 2.61], [4.23, 13.22, 3.37], [1.66, 0.04, 11.28], [1.44, 6.49, 4.64]], "P": [[4.72, 7.32, 9.95], [1.71, 2.45, 7.78], [7.26, 3.74, 8.85], [4.62, 4.43, 5.37], [9.52, 1.89, 6.22], [6.93, 7.78, 2.61]]}}, "density": {"method": "The volume that VASP's r²SCAN gave after the learned potential's quench.", "known_error": "Against 31 measured amorphous metals it was 3% high on average, and its root-mean-square error in a change was 9%.", "g_per_cm3": 6.88}, "resistivity": {"method": "Calculated by the Kubo–Greenwood formula, in r²SCAN without spin, by our plane-wave PAW DFT code, at 500 eV on a shifted 3×3×3 mesh. The formula's delta function is broadened to a half-width of 0.1 eV at 1/e of its height. The conductivity is averaged over the axes. The structure is VASP's relaxed one, with no thermal motion, so the temperature enters only by the Fermi function. Spin–orbit coupling, localisation beyond the cell, and a real sample's impurities, voids and surfaces are left out.", "known_error": "It narrowly missed our bar on 93 measured amorphous metals with under 40% of Mn, Fe and Co. It was about 10% low on average, and the root-mean-square error of the logarithm was 26% (32% among films), against 53% for one constant. By a split made afterwards, the 71 that are based on transition metals give 21% against 28%, with 83% of clearly different pairs in the right order, where our bar is 85%. All ten that measure over 300 µΩ cm came out at 0.4 to 0.7 of that. Only one of the 93 held nitrogen, and none was a boride or phosphide of an early transition metal.", "at_300_k_microohm_cm": 214.0, "at_other_broadenings_microohm_cm": {"0.05 eV": 215.0, "0.2 eV": 211.0, "0.4 eV": 207.0}, "notes_on_the_results": {"cautions": ["The ten checked alloys that were calculated at over 200 µΩ cm came out at 0.5 to 1.4 of their measured values, and mostly too low."]}}, "density_of_states": {"method": "Our sums over the same levels, in r²SCAN without spin, by our plane-wave PAW DFT code, each broadened by exp(−x²/s²) with s = 0.15 eV, and counting both spins.", "known_error": "It wasn't checked against measurements. A measured Sommerfeld coefficient is larger than the bare one, by the electrons' coupling to vibrations and spins.", "at_the_fermi_level_per_ev_and_atom": 0.76}, "run_times": ["r²SCAN ground state and Kubo–Greenwood sums in our DFT code (100 atoms): 740 s on 16 vCPUs (AMD EPYC)."]}